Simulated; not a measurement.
{"formula": "Sr3WO6", "space_group": "Cc", "property": "electric field gradients and quadrupole couplings", "method": {"name": "r²SCAN", "program": "dft", "known_error": "In our tests on 74 crystals, 83 quadrupole couplings of various elements lay typically 10% from the measured ones, and within 25% four times in five, though small ones can be far off."}, "notes": ["The gradients are for atoms at rest. Vzz is the tensor's principal value of largest size. A coupling is the size of eQVzz/h, for the isotope's tabulated quadrupole moment Q (Stone, IAEA, INDC(NDS)-0833, 2021). A site's number counts its element's sites in the structure's order.", "Spin–orbit coupling is left out, which can move the gradients at and beside W. In our tests it moved some heavy elements' by next to nothing, and Bi's in Bi₂Se₃ by over half.", "We haven't compared a gradient at W1, W2 and W3 with measurement, so the known error doesn't cover it.", "The remaining notes are on the crystal's structure and ground state.", "In a wide-gap oxide of Ti, V, Nb, Ta, Mo or W, the gap in r²SCAN is typically 0 to 15% below the measured edge of absorption, by our tests."], "caution": "Some of these results are doubtful; see the notes after them.", "values": {"sites": {"Sr1": {"Vzz_1e21_V_per_m2": -6.21, "asymmetry": 0.68, "isotope": "87Sr", "quadrupole_coupling_size_MHz": 45.8, "highest_NQR_line_MHz": 7.33}, "Sr2": {"Vzz_1e21_V_per_m2": 4.39, "asymmetry": 0.52, "isotope": "87Sr", "quadrupole_coupling_size_MHz": 32.4, "highest_NQR_line_MHz": 5.28}, "Sr3": {"Vzz_1e21_V_per_m2": 7.66, "asymmetry": 0.98, "isotope": "87Sr", "quadrupole_coupling_size_MHz": 56.5, "highest_NQR_line_MHz": 8.65}, "Sr4": {"Vzz_1e21_V_per_m2": -7.77, "asymmetry": 0.6, "isotope": "87Sr", "quadrupole_coupling_size_MHz": 57.3, "highest_NQR_line_MHz": 9.27}, "Sr5": {"Vzz_1e21_V_per_m2": -6.61, "asymmetry": 0.95, "isotope": "87Sr", "quadrupole_coupling_size_MHz": 48.8, "highest_NQR_line_MHz": 7.51}, "Sr6": {"Vzz_1e21_V_per_m2": 6.18, "asymmetry": 0.32, "isotope": "87Sr", "quadrupole_coupling_size_MHz": 45.6, "highest_NQR_line_MHz": 7.53}, "Sr7": {"Vzz_1e21_V_per_m2": -6.69, "asymmetry": 0.73, "isotope": "87Sr", "quadrupole_coupling_size_MHz": 49.3, "highest_NQR_line_MHz": 7.86}, "Sr8": {"Vzz_1e21_V_per_m2": 7.91, "asymmetry": 0.61, "isotope": "87Sr", "quadrupole_coupling_size_MHz": 58.3, "highest_NQR_line_MHz": 9.42}, "Sr9": {"Vzz_1e21_V_per_m2": -5.55, "asymmetry": 0.64, "isotope": "87Sr", "quadrupole_coupling_size_MHz": 40.9, "highest_NQR_line_MHz": 6.59}, "W1": {"Vzz_1e21_V_per_m2": 8.43, "asymmetry": 0.84}, "W2": {"Vzz_1e21_V_per_m2": -7.08, "asymmetry": 0.66}, "W3": {"Vzz_1e21_V_per_m2": -11.9, "asymmetry": 0.98}, "O1": {"Vzz_1e21_V_per_m2": -1.62, "asymmetry": 0.36, "Vzz_axis": "at 79° to its shortest bond (to W)", "isotope": "17O", "quadrupole_coupling_size_MHz": 1.01, "highest_NQR_line_MHz": 0.294}, "O2": {"Vzz_1e21_V_per_m2": 0.72, "asymmetry": 0.51, "Vzz_axis": "at 71° to its shortest bond (to W)", "isotope": "17O", "quadrupole_coupling_size_MHz": 0.446, "highest_NQR_line_MHz": 0.128}, "O3": {"Vzz_1e21_V_per_m2": -0.76, "asymmetry": 0.99, "isotope": "17O", "quadrupole_coupling_size_MHz": 0.473, "highest_NQR_line_MHz": 0.125}, "O4": {"Vzz_1e21_V_per_m2": -1.3, "asymmetry": 0.96, "Vzz_axis": "at 68° to its shortest bond (to W)", "isotope": "17O", "quadrupole_coupling_size_MHz": 0.804, "highest_NQR_line_MHz": 0.214}, "O5": {"Vzz_1e21_V_per_m2": -2.27, "asymmetry": 0.23, "Vzz_axis": "at 88° to its shortest bond (to W)", "isotope": "17O", "quadrupole_coupling_size_MHz": 1.4, "highest_NQR_line_MHz": 0.417}, "O6": {"Vzz_1e21_V_per_m2": -1.32, "asymmetry": 0.75, "Vzz_axis": "towards a neighbouring W", "isotope": "17O", "quadrupole_coupling_size_MHz": 0.82, "highest_NQR_line_MHz": 0.226}, "O7": {"Vzz_1e21_V_per_m2": -1.2, "asymmetry": 0.47, "Vzz_axis": "at 61° to its shortest bond (to W)", "isotope": "17O", "quadrupole_coupling_size_MHz": 0.744, "highest_NQR_line_MHz": 0.215}, "O8": {"Vzz_1e21_V_per_m2": -1.3, "asymmetry": 0.3, "Vzz_axis": "at 87° to its shortest bond (to W)", "isotope": "17O", "quadrupole_coupling_size_MHz": 0.802, "highest_NQR_line_MHz": 0.237}, "O9": {"Vzz_1e21_V_per_m2": 0.73, "asymmetry": 0.26, "Vzz_axis": "at 20° to its shortest bond (to W)", "isotope": "17O", "quadrupole_coupling_size_MHz": 0.449, "highest_NQR_line_MHz": 0.133}, "O10": {"Vzz_1e21_V_per_m2": -1.44, "asymmetry": 0.9, "Vzz_axis": "at 87° to its shortest bond (to W)", "isotope": "17O", "quadrupole_coupling_size_MHz": 0.89, "highest_NQR_line_MHz": 0.239}, "O11": {"Vzz_1e21_V_per_m2": -0.88, "asymmetry": 0.82, "Vzz_axis": "at 87° to its shortest bond (to W)", "isotope": "17O", "quadrupole_coupling_size_MHz": 0.543, "highest_NQR_line_MHz": 0.148}, "O12": {"Vzz_1e21_V_per_m2": -0.94, "asymmetry": 0.56, "Vzz_axis": "at 61° to its shortest bond (to W)", "isotope": "17O", "quadrupole_coupling_size_MHz": 0.579, "highest_NQR_line_MHz": 0.165}, "O13": {"Vzz_1e21_V_per_m2": -1.45, "asymmetry": 0.47, "Vzz_axis": "at 78° to its shortest bond (to W)", "isotope": "17O", "quadrupole_coupling_size_MHz": 0.9, "highest_NQR_line_MHz": 0.259}, "O14": {"Vzz_1e21_V_per_m2": -3.03, "asymmetry": 0.38, "Vzz_axis": "at 84° to its shortest bond (to W)", "isotope": "17O", "quadrupole_coupling_size_MHz": 1.87, "highest_NQR_line_MHz": 0.548}, "O15": {"Vzz_1e21_V_per_m2": 1.03, "asymmetry": 0.9, "Vzz_axis": "at 35° to its shortest bond (to W)", "isotope": "17O", "quadrupole_coupling_size_MHz": 0.639, "highest_NQR_line_MHz": 0.172}, "O16": {"Vzz_1e21_V_per_m2": -1.27, "asymmetry": 0.36, "Vzz_axis": "at 69° to its shortest bond (to W)", "isotope": "17O", "quadrupole_coupling_size_MHz": 0.785, "highest_NQR_line_MHz": 0.23}, "O17": {"Vzz_1e21_V_per_m2": -1.3, "asymmetry": 0.64, "Vzz_axis": "at 84° to its shortest bond (to W)", "isotope": "17O", "quadrupole_coupling_size_MHz": 0.804, "highest_NQR_line_MHz": 0.226}, "O18": {"Vzz_1e21_V_per_m2": -1.5, "asymmetry": 0.57, "Vzz_axis": "at 81° to its shortest bond (to W)", "isotope": "17O", "quadrupole_coupling_size_MHz": 0.93, "highest_NQR_line_MHz": 0.264}}}, "structure": {"cell": {"a": 10.074, "b": 17.693, "c": 10.182, "beta": 108.66}, "sites": [["Sr", "4a", 0, 0.0674, 0], ["Sr", "4a", 0.0606, 0.2589, 0.873], ["Sr", "4a", 0.0664, 0.1046, 0.3822], ["Sr", "4a", 0.1002, 0.4251, 0.4007], ["Sr", "4a", 0.327, 0.405, 0.124], ["Sr", "4a", 0.3349, 0.2645, 0.6064], ["Sr", "4a", 0.3382, 0.0918, 0.1839], ["Sr", "4a", 0.4192, 0.223, 0.9697], ["Sr", "4a", 0.4344, 0.0756, 0.5438], ["W", "4a", 0.2027, 0.0846, 0.7505], ["W", "4a", 0.2052, 0.4179, 0.7558], ["W", "4a", 0.2108, 0.2542, 0.2607], ["O", "4a", 0.0429, 0.3821, 0.6104], ["O", "4a", 0.049, 0.0235, 0.7592], ["O", "4a", 0.077, 0.1561, 0.6283], ["O", "4a", 0.0905, 0.4148, 0.8763], ["O", "4a", 0.0923, 0.1701, 0.1723], ["O", "4a", 0.1029, 0.3165, 0.1214], ["O", "4a", 0.1184, 0.2708, 0.3931], ["O", "4a", 0.1504, 0.4805, 0.1983], ["O", "4a", 0.2006, 0.137, 0.9157], ["O", "4a", 0.2052, 0.0276, 0.5827], ["O", "4a", 0.2728, 0.316, 0.8167], ["O", "4a", 0.3098, 0.4119, 0.6288], ["O", "4a", 0.3196, 0.1755, 0.3923], ["O", "4a", 0.3421, 0.333, 0.3598], ["O", "4a", 0.3403, 0.0122, 0.8515], ["O", "4a", 0.3436, 0.2375, 0.1662], ["O", "4a", 0.3542, 0.4579, 0.9083], ["O", "4a", 0.3647, 0.1434, 0.7426]], "relaxed_in": "r²SCAN", "starting_structure": "a calculated one from the Materials Project"}, "ground_state": {"method": "r²SCAN", "program": "dft", "energy_above_hull_meV_per_atom": 0, "magnetic_order": "none"}, "notes_on_the_results": {"notes": ["By Löwdin's projections, O1's p orbital along the axis of Vzz holds 1.68 electrons, and the two across it 1.64 each on average; O14's p orbital along the axis of Vzz holds 1.70 electrons, and the two across it 1.63 each on average; O5's p orbital along the axis of Vzz holds 1.69 electrons, and the two across it 1.63 each on average. These counts move charge from anions to cations, so they compare only between sites with like neighbours, and to about 0.03 electron. In our tests an imbalance of under 0.2 electron followed the gradient poorly.", "Where the asymmetry is near 1, Vzz's sign and axis say little."]}, "run_times": {"this_property": ["r²SCAN single point with electric field gradients (60 atoms, 60 k-points): 71 s on 16 vCPUs (Intel Xeon).", "r²SCAN single point (60 atoms, 60 k-points): 2.9 min on 16 vCPUs (Intel Xeon).", "Together these used 65 vCPU-minutes."]}}